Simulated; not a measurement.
{"formula": "YNiSb2", "space_group": "P4/nmm", "property": "Bader charges", "method": {"name": "r²SCAN, with Bader's analysis of the density", "program": "our DFT code", "known_error": "In our tests on over 100 crystals, our DFT code's and VASP's mean charges of an element differed by 0.01 e in the median, and by about 0.3 e at most, in perchlorates, where our DFT code's match a calculation with all the electrons."}, "notes": ["A Bader charge is not an oxidation state: in a salt it's usually smaller, and in an alloy it also counts how the atoms share the space.", "Our own script averages the atoms' charges, and gives any maximum of the density on a bond between two like atoms of a non-metal or metalloid to those atoms.", "Electrons between the atoms, as in an electride, count as an atom's unless the density has a maximum there.", "The values leave out spin–orbit coupling."], "structure": {"origin_choice": 2, "cell": {"a": 4.339, "c": 9.461}, "sites": [["Y", "2c", 0.25, 0.25, 0.2395], ["Ni", "2a", 0.75, 0.25, 0], ["Sb", "2b", 0.75, 0.25, 0.5], ["Sb", "2c", 0.25, 0.25, 0.8631]], "relaxed_in": "r²SCAN", "starting_structure": "a calculated one from the Alexandria database"}, "values": {"mean_charges_e": {"Y": 1.69, "Ni": -0.4, "Sb": -0.64}, "mean_basin_volumes_Å3": {"Y": 16.1, "Ni": 14.6, "Sb": 29.2}}, "ground_state": {"method": "r²SCAN", "program": "our DFT code", "energy_above_hull_meV_per_atom": 73, "magnetic_order": "none"}, "run_times": {"this_property": ["Our DFT code, r²SCAN single point with Bader charges (8 atoms, 486 k-points): 28 s on 4 vCPUs (Intel Xeon)."]}}